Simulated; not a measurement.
{"formula": "PtAsTe4", "space_group": "C2/m", "property": "relaxed structure and formation energy", "method": {"name": "r²SCAN+rVV10", "program": "our DFT code", "known_error": "On layered crystals in our tests, it missed measured formation enthalpies by 0.08 eV per atom and volumes by 1.9% on average. Its competing phases and elements may have used any of our builds. Put on one zero, their energies agreed within 0.13 meV per atom in nine of ten, but about one magnetic run in fifty ended in another state."}, "notes": ["A learned potential took the relaxation's first steps, and DFT finished it. No distortion of lower symmetry was looked for, except any that an order of spins or orbitals brings, so the crystal may be unstable against one.", "The values with spin–orbit coupling rest on a further run, with no atom moved. All the others leave it out. In our tests on six compounds, our DFT code and VASP differed by 0.01 eV per atom on average in the coupling's effect on the formation energy.", "The hull is built from a list of measured and predicted phases of these elements, in the same method. Most of those were relaxed by a learned potential and then loosely by DFT, which in a few left the potential's cell as it was.", "In our tests the cohesive energies of 22 transition metals missed by 0.4 eV per atom on average, and a compound carries its elements' errors in proportion.", "The states at the Fermi level are averaged over about 0.1 eV.", "A label such as Te1 counts that element's sites, in the structure's order.", "The formation energy is relative to fcc Pt, grey As and trigonal Te.", "Our list of phases has no other structure of this formula, so none was compared."], "values": {"formation_energy_eV_per_atom": -0.172, "energy_above_hull_meV_per_atom": 85, "cohesive_energy_eV_per_atom": 3.37, "band_gap_eV": 0.0, "states_at_fermi_level_per_eV_per_atom": 0.4, "unenhanced_sommerfeld_coefficient_mJ_per_K2_per_mol_of_atoms": 0.95, "density_g_per_cm3": 8.25, "volume_Å3_per_atom": 26.16, "magnetic_order": "none", "formation_energy_with_spin_orbit_eV_per_atom": -0.158, "band_gap_with_spin_orbit_eV": 0.0, "states_at_fermi_level_with_spin_orbit_per_eV_per_atom": 0.39, "dimensions_of_bonding": 2, "is_polar": false, "nearest_neighbours_Å": {"Pt–Te": 2.72, "As–Te": 2.83}, "neighbours": {"Pt": "6 Te (4 at 2.72 and 2 at 2.74 Å) [PtTe₆ octahedron, angles 82 to 98°]", "As": "6 Te (2 at 2.83 and 4 at 2.88 Å)", "Te1": "1 Pt at 2.74 Å, 2 As at 2.88 Å and 2 Te at 3.24 Å", "Te2": "2 Pt at 2.72 Å and 1 As at 2.83 Å"}, "lowest_mixture_of_other_formulas": [{"formula": "Te", "share_of_atoms": 0.5}, {"formula": "PtAs2", "space_group": "Pa-3", "share_of_atoms": 0.25, "formation_energy_eV_per_atom": -0.599, "structure_is_from": "the Materials Project"}, {"formula": "PtTe2", "space_group": "P-3m1", "share_of_atoms": 0.25, "formation_energy_eV_per_atom": -0.427, "structure_is_from": "the Materials Project"}], "energy_above_that_mixture_meV_per_atom": 85}, "structure": {"cell": {"a": 13.117, "b": 4.089, "c": 6.943, "beta": 122.54}, "sites": [["Pt", "2a", 0, 0, 0], ["As", "2d", 0, 0.5, 0.5], ["Te", "4i", 0.1442, 0, 0.8254], ["Te", "4i", 0.3687, 0, 0.716]], "relaxed_in": "r²SCAN+rVV10", "before_relaxation": {"source": "a calculated one from the Alexandria database", "space_group": "C2/m", "cell": {"a": 13.017, "b": 4.153, "c": 7.11, "beta": 122.83}, "sites": [["Pt", "2a", 0, 0, 0], ["As", "2d", 0, 0.5, 0.5], ["Te", "4i", 0.1445, 0, 0.8262], ["Te", "4i", 0.3682, 0, 0.7195]]}}, "notes_on_the_results": {"notes": ["The strongest bonds, judged by their lengths, form layers, and the shortest contact between those is Te–Te at 3.24 Å.", "No lower state came from starting with parallel spins."]}, "run_times": {"relaxation_and_ground_state": ["The learned potential PET-MAD, first guess at the structure, which DFT may not use (6 atoms): 10 s on 4 vCPUs (AMD EPYC).", "Our DFT code, r²SCAN+rVV10 single point, 2 runs (6 atoms): 10 s (60 k-points, spin-polarised) and 13 s (225 k-points, light settings) on 4 vCPUs (AMD EPYC).", "Our DFT code, r²SCAN+rVV10 single point, 2 runs (6 atoms, 225 k-points, spin-polarised, light settings): 8 s each on 16 vCPUs (AMD EPYC).", "Our DFT code, r²SCAN+rVV10 relaxation, 2 runs (6 atoms): 16 s (240 k-points, 8 steps) and 19 s (540 k-points, 6 steps) on 16 vCPUs (AMD EPYC).", "Our DFT code, r²SCAN+rVV10 single point with band energies (6 atoms, 288 k-points, bands at 372 k-points): 16 s on 16 vCPUs (AMD EPYC).", "Our DFT code, r²SCAN+rVV10 single point with density of states (6 atoms, 135 k-points, 1,080-point k-mesh for the density of states): 10 s on 16 vCPUs (AMD EPYC).", "Our DFT code, r²SCAN+rVV10+SOC single point with density of states (6 atoms, 135 k-points, 1,080-point k-mesh for the density of states): 44 s on 16 vCPUs (AMD EPYC).", "Together these used 34 vCPU-minutes."]}}